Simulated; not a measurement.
{"formula": "TlNpBr4", "space_group": "C2/c", "property": "Bader charges", "method": {"name": "r²SCAN+rVV10, with Bader's analysis of the density", "program": "our DFT code", "known_error": "In our tests on over 100 crystals, our DFT code's and VASP's mean charges of an element differed by 0.01 e in the median, and by about 0.3 e at most, in perchlorates, where our DFT code's match a calculation with all the electrons."}, "notes": ["A Bader charge is not an oxidation state: in a salt it's usually smaller, and in an alloy it also counts how the atoms share the space.", "Our own script averages the atoms' charges, and gives any maximum of the density on a bond between two like atoms of a non-metal or metalloid to those atoms.", "The values leave out spin–orbit coupling.", "The remaining notes are on the crystal's structure and ground state.", "A partly filled 5f shell has several states in r²SCAN, and a calculation can end in one that is up to 0.1 eV per atom above the lowest, with another gap and another ranking of the magnetic orders.", "The ground state's moments on neptunium are the spins alone, without the orbital moments that spin–orbit coupling brings. The real moments on neptunium, and their order, may be quite different, or they may vanish.", "r²SCAN puts the filled 5f levels of neptunium too high and the empty ones too low, so the real gap may be much wider than r²SCAN's, as it was by 1.5 to 2 eV in our tests of three dioxides.", "With spin–orbit coupling a gap in r²SCAN+rVV10 is usually too narrow, so it needn't be nearer the real one than the gap without.", "r²SCAN+rVV10 can choose the wrong magnetic order, or give one to a crystal that really has none."], "caution": "The crystal's structure or ground state is in some doubt; see the notes after the results.", "values": {"mean_charges_e": {"Tl": 0.71, "Np": 1.97, "Br": -0.67}, "mean_basin_volumes_Å3": {"Tl": 33.2, "Np": 22.2, "Br": 38.7}}, "structure": {"cell": {"a": 17.895, "b": 4.473, "c": 11.903, "beta": 114.7}, "sites": [["Tl", "4e", 0, 0.2414, 0.25], ["Np", "4c", 0.25, 0.25, 0], ["Br", "8f", 0.0838, 0.2603, 0.9728], ["Br", "8f", 0.2026, 0.2499, 0.3244]], "relaxed_in": "r²SCAN+rVV10", "starting_structure": "a calculated one from the Alexandria database"}, "ground_state": {"method": "r²SCAN+rVV10", "program": "our DFT code", "energy_above_hull_meV_per_atom": 95, "magnetic_order": "ferromagnetic", "kind_of_order_is_decided_in_this_method": false}, "notes_on_the_results": {"notes": ["The basins leave out 3% of the cell, where the density is under 0.001 electrons per bohr³.", "The remaining notes are on the crystal's structure and ground state.", "The magnetic order is undecided, since the lowest states are too close to rank with confidence."]}, "run_times": {"this_property": ["Our DFT code, r²SCAN+rVV10 single point with Bader charges (12 atoms, 120 k-points, spin-polarised): 3.0 min on 16 vCPUs (Intel Xeon)."]}}